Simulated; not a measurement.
{"formula": "MnPdAuZn", "space_group": "I-4m2", "property": "magnetic ground state among collinear orders", "method": {"name": "r²SCAN", "program": "dft", "known_error": "On metals of V to Ni other than oxides and halides in our tests, it told rightly whether a magnet has a net moment or is an antiferromagnet in 82 of 96, made strong magnets' net moments 14% too large on average, and gave moments to 13 of 22 that have no magnetic order. Its competing phases and elements may have used any of our builds. Put on one zero, their energies agreed within 0.13 meV per atom in nine of ten, but about one magnetic run in fifty ended in another state."}, "notes": ["The moments are spins alone, and a site's is that within a sphere whose radius is about 0.4 of its atom's shortest bond.", "The values with spin–orbit coupling rest on a further run, with no atom moved and the spins started along c. All the others leave it out.", "Moments that are too large can reverse the polarisation's sign, as they do in iron.", "In our tests r²SCAN made most magnetic metals' net moments too large, a few by over half. A weak moment can be several times too large, and even a large one may not be real."], "caution": "Some of these results are doubtful; see the notes after them.", "values": {"magnetic_order": "ferromagnetic", "kind_of_order_is_decided_in_this_method": false, "net_moment_μB_per_formula_unit": 4.37, "magnetisation_T": 0.84, "site_moments_μB": {"Mn": 4.12, "Pd": 0.17, "Au": 0.08, "Zn": -0.03}, "spin_polarisation_at_fermi_level_percent": -24, "with_spin_orbit": {"sizes_of_spin_moments_μB": {"Mn": 4.12, "Pd": 0.17}, "net_spin_moment_μB_per_formula_unit": 4.36}, "without_it_on_the_same_k_points": {"sizes_of_spin_moments_μB": {"Mn": 4.12, "Pd": 0.17}, "net_spin_moment_μB_per_formula_unit": 4.37}, "list_of_orders": [{"order": "parallel spins", "energy_meV_per_magnetic_atom": 0}, {"order": "spins opposed in 1/4 of the Mn–Mn pairs at 4.00 Å and 1/4 at 4.71 Å", "energy_meV_per_magnetic_atom": 18.2}, {"order": "spins opposed in half of the Mn–Mn pairs at 4.00 Å and half at 4.71 Å", "energy_meV_per_magnetic_atom": 29}, {"order": "spins opposed in half of the Mn–Mn pairs at 4.00 Å and 3/4 at 4.71 Å", "energy_meV_per_magnetic_atom": 30}, {"order": "spins opposed in all of the Mn–Mn pairs at 4.00 Å and half at 4.71 Å", "energy_meV_per_magnetic_atom": 54}]}, "structure": {"cell": {"a": 4.005, "c": 7.527}, "sites": [["Mn", "2a", 0, 0, 0], ["Pd", "2c", 0, 0.5, 0.25], ["Au", "2d", 0, 0.5, 0.75], ["Zn", "2b", 0, 0, 0.5]], "relaxed_in": "r²SCAN", "starting_structure": "a calculated one from the Alexandria database"}, "ground_state": {"method": "r²SCAN", "program": "dft", "energy_above_hull_meV_per_atom": 64}, "notes_on_the_results": {"notes": ["By their coarse meshes of k-points, the list's energies can be several meV off.", "The polarisation is averaged over about 0.1 eV, and is negative since it favours the minority spin.", "The magnetic order is undecided, since the lowest states are too close to rank with confidence. One of them has opposed spins and no net moment, and the values are for another.", "This is the lowest state found from six collinear starts. The list's distances and energies, per Mn, are from rougher runs with fewer k-points, on the structure relaxed from parallel spins. With the two compared states relaxed and with the full k-points, the best other state (spins opposed in half of the pairs at 4.00 Å and half at 4.71 Å) lies 1.2 meV per Mn higher. The list leaves out further states, from +93 up.", "By our own fit to the orders' energies, the couplings compete. So a non-collinear order, which this search leaves out, may be lower.", "The best other state, which lay at +29 meV per Mn in the rougher runs, has relaxed into a structure that differs from the ground state's by a strain of up to 7.0%. A start with parallel spins that is relaxed from there reaches no clearly lower form."]}}